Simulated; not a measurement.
{"title": "On bare α-Al₂O₃(0001), TiF₄ hands one F to one Al atom, while the rest of it bonds to an O atom", "sort": "barrier of a ligand's transfer to an oxide", "process": "A model of a step in thermal atomic layer etching. Materials and reagents are varied systematically, so this pair needn't be a known or workable etch.", "equation": "O* + TiF₄ → O–TiF₃* + F*", "notation": "A star marks what is bound to the surface. Each gas is the one written molecule, though some would condense or form dimers, as those of Al and Ga do strongly.", "surface": "bare α-Al₂O₃(0001). The reacting atom is one of the top Al atoms, chosen for its low coordination. It starts with 3 O as neighbours. Only paths that hand the ligand to that atom were searched.", "series": [{"series": "On oxides, TiF₄ hands one F to a metal atom, while the rest of it bonds to an O atom", "what_changes": "the surface", "here": "bare α-Al₂O₃(0001)"}, {"series": "On bare α-Al₂O₃(0001), a reagent hands one F to one Al atom, while the rest of it bonds to an O atom", "what_changes": "the reagent", "here": "TiF₄"}, {"series": "On bare α-Al₂O₃(0001), MF₄ hands one F to one Al atom, while the rest of it bonds to an O atom", "what_changes": "the central atom M", "here": "Ti"}], "method": {"slab": "The slab was cut from the bulk crystal, with 4 Al–O₃–Al layers, of which the lowest is held. Its back is bare and relaxed. For this record DFT relaxed all but the 35 held atoms of the slab's 140 (Al₅₆O₈₄), in a periodic cell of 12.58 by 12.58 Å at 120° (1.37 nm²) that is 22.5 Å high.", "dft": "Plane-wave PAW DFT, with a cutoff of 570 eV (around which the plane waves fade out), the Γ point alone, Gaussian smearing of 0.02 eV and a dipole correction. Each gas is one molecule in a box, at the same cutoff. Structures were converged on r²SCAN+rVV10's own forces, to 0.03 eV/Å unless a doubt says otherwise, by our optimiser, in which a learned potential only chooses the next point. Each energy is then a single point with a search for lower electronic states, magnetic ones included. The values in HSE06-D3(BJ), rev-vdW-DF2, RPBE and ωB97M-V are such single points on r²SCAN+rVV10's structures, and not those methods' own minima or saddles. RPBE has no dispersion term, so can put a state that dispersion binds, as it does a large adsorbed molecule, far too high.", "search": "Paths were searched with the potential PET-MAD (PET-MAD-S 1.6, learned from r²SCAN without spin), with D3(BJ) added. From 32 choices of reacting atoms it relaxed 224 poses with the bonds half made, tried to climb from 32 of them to saddles, and drove the bonds from 20 other starts, and found 44 paths, repeats included. The choices were of these sorts: Ti goes to a bridging O of the same Al atom; Ti goes to a bridging O that isn't bonded to that Al atom. 3 of the lowest paths were then tried in DFT. The record gives one that runs downhill from the gas if there is one, and otherwise the lowest, preferring those without side reactions. Each saddle has a negative curvature in DFT, and was followed down on both sides. A lower path, or another reaction altogether, may exist. Any barrier between the gas and the path's start wasn't searched for in DFT.", "zero_point_terms": "They are harmonic, from the vibrations of 13 atoms at and around the reacting bonds, with all the others held.", "warnings": "The optimiser's points go through the program's interface for dynamics, which can warn of a trajectory's energy whenever the search jumps to an unrelated structure. A real change of electronic state at a given structure shows against its single point, and is then listed as a doubt."}, "known_errors": ["This sort of step hasn't been checked against measurements on surfaces.", "A search with twice the effort and another seed led DFT to a highest saddle or a product over 0.1 eV lower in 8 of 28 repeated cases (by up to 1.19 eV), and to another sort of outcome in 3. On bare oxides alone, it found a lower one in 4 of 7. A finer k-mesh changed 14 cases' energies by 0.003 eV on average (0.4% of their mean size), and by at most 0.01.", "Molecules and crystals passed our check of the changes between like cases, against measured or tabulated enthalpies, which include the vibrations that these energies lack. r²SCAN+rVV10's mean errors, with their shares of the enthalpies' mean size, were 0.17 eV (5%) for 19 sublimations of halides, 0.10 eV (9%) for 13 gaseous dimers and adducts, 0.31 eV (33%) for 9 gas reactions that each exchange two to four F for Cl (half of it from InF₃ alone) and 0.33 eV (35%) for 4 reactions that form gaseous acetylacetonates. In the first two groups its values mostly lie above the enthalpies. On r²SCAN+rVV10's structures the four shares were 4, 8, 50 and 52% in HSE06-D3(BJ); 11, 10, 39 and 46% in rev-vdW-DF2; 43, 42, 41 and 53% in RPBE; 4, 5, 35 and 24% in ωB97M-V.", "Energies are electronic ones, extrapolated to no smearing, with no zero-point, thermal or entropy terms and no spin–orbit coupling. They hold for this slab and coverage, and the slab's size wasn't varied for this case.", "Products in which the halogen has also taken the site of one of the surface's O weren't sought, so the series leave out the few that turned up. "], "reacting_bonds": {"site_and_mechanism": "Ti goes to a bridging O that isn't bonded to that Al atom", "bonds_to_form": ["F144–Al139", "Ti141–O119"], "bonds_to_break": ["Ti141–F144"]}, "outcome": "One saddle was found on the path.", "values": [{"quantity": "barrier", "definition": "The energy of the saddle less that of the path's start.", "eV": {"r²SCAN+rVV10": 0.14, "HSE06-D3(BJ)": 0.1, "rev-vdW-DF2": 0.08, "RPBE": -0.02, "ωB97M-V": 0.12}, "agreement": "The slab's 4 methods with dispersion span 0.06 eV, or 43% of r²SCAN+rVV10's value.", "zero_point_term_to_add_eV": {"r²SCAN+rVV10": -0.02}}, {"quantity": "saddle's energy from the gas", "definition": "The energy of the saddle less that of the reactants apart. It's negative where the saddle lies below the gas's level.", "eV": {"r²SCAN+rVV10": -4.42, "HSE06-D3(BJ)": -4.27, "rev-vdW-DF2": -3.89, "RPBE": -2.77, "ωB97M-V": -4.21}, "agreement": "The slab's 4 methods with dispersion agree on the sign, and span 0.53 eV, or 12% of r²SCAN+rVV10's value. RPBE, without dispersion, has the same sign as r²SCAN+rVV10.", "zero_point_term_to_add_eV": {"r²SCAN+rVV10": 0.04}}, {"quantity": "reverse barrier", "definition": "The energy of the saddle less that of the path's end.", "eV": {"r²SCAN+rVV10": 0.12, "HSE06-D3(BJ)": 0.15, "rev-vdW-DF2": 0.17, "RPBE": 0.24, "ωB97M-V": 0.16}, "agreement": "The slab's 4 methods with dispersion span 0.05 eV, or 42% of r²SCAN+rVV10's value.", "zero_point_term_to_add_eV": {"r²SCAN+rVV10": 0.0}}, {"quantity": "adsorption energy", "definition": "The energy of the path's start less that of the reactants apart. It's negative where the gas binds. That state is a chemically bound adduct, with Ti141–O133 formed. Only places near the reacting sites were searched.", "eV": {"r²SCAN+rVV10": -4.55, "HSE06-D3(BJ)": -4.37, "rev-vdW-DF2": -3.98, "RPBE": -2.75, "ωB97M-V": -4.33}, "agreement": "The slab's 4 methods with dispersion agree on the sign, and span 0.57 eV, or 13% of r²SCAN+rVV10's value. RPBE, without dispersion, has the same sign as r²SCAN+rVV10.", "zero_point_term_to_add_eV": {"r²SCAN+rVV10": 0.06}}, {"quantity": "reaction energy", "definition": "The energy of the path's end less that of the reactants apart. It's negative where the step releases energy. The product is the minimum in which this path ends, and may not be the lowest.", "eV": {"r²SCAN+rVV10": -4.54, "HSE06-D3(BJ)": -4.42, "rev-vdW-DF2": -4.06, "RPBE": -3.02, "ωB97M-V": -4.37}, "agreement": "The slab's 4 methods with dispersion agree on the sign, and span 0.48 eV, or 11% of r²SCAN+rVV10's value. RPBE, without dispersion, has the same sign as r²SCAN+rVV10.", "zero_point_term_to_add_eV": {"r²SCAN+rVV10": 0.04}}], "rate_constants": {"about": "log₁₀ of rates in s⁻¹ over one saddle at one site, by harmonic transition-state theory. Each takes its method's energies, and r²SCAN+rVV10's quantum vibrations of the atoms that the zero-point terms cover, with those under 50 cm⁻¹ raised to that. The spread is that of the methods with dispersion. It isn't the whole error, since tunnelling, other paths, anharmonic motion and the other atoms' entropy are left out. None is given where a barrier is too low for the theory, or from a molecule that the method binds by under 3kT. They haven't been checked against measurements, and aren't rates of growth or etching.", "tables": [{"of": "From the path's start over the saddle. The molecule can desorb instead, so this doesn't rank gases by how readily they react.", "rates": [{"celsius": 150, "log10_per_second": {"r²SCAN+rVV10": 11.4, "HSE06-D3(BJ)": 11.8, "rev-vdW-DF2": 12.0, "RPBE": null, "ωB97M-V": 11.5}, "spread_in_decades": 0.6}, {"celsius": 250, "log10_per_second": {"r²SCAN+rVV10": 11.7, "HSE06-D3(BJ)": 12.0, "rev-vdW-DF2": null, "RPBE": null, "ωB97M-V": 11.8}}, {"celsius": 350, "log10_per_second": {"r²SCAN+rVV10": 11.9, "HSE06-D3(BJ)": 12.2, "rev-vdW-DF2": null, "RPBE": null, "ωB97M-V": 12.0}}]}, {"of": "Backwards from the path's end over the saddle.", "rates": [{"celsius": 150, "log10_per_second": {"r²SCAN+rVV10": 10.9, "HSE06-D3(BJ)": 10.5, "rev-vdW-DF2": 10.3, "RPBE": 9.4, "ωB97M-V": 10.4}, "spread_in_decades": 0.6}, {"celsius": 250, "log10_per_second": {"r²SCAN+rVV10": 11.1, "HSE06-D3(BJ)": 10.8, "rev-vdW-DF2": 10.7, "RPBE": 9.9, "ωB97M-V": 10.8}, "spread_in_decades": 0.4}, {"celsius": 350, "log10_per_second": {"r²SCAN+rVV10": 11.3, "HSE06-D3(BJ)": 11.0, "rev-vdW-DF2": 10.9, "RPBE": 10.3, "ωB97M-V": 11.0}, "spread_in_decades": 0.4}]}]}, "notes": ["A separate search over sites and conformers found no product of this equation alone that lies more than 0.05 eV below this path's.", "The bond Ti141–O119 is already made at the path's start, so the reagent is chemically bound there, and any barrier to that bond's forming is unknown."], "states": {"about": "All of these are r²SCAN+rVV10's, unless a key names another method. An atom's number is its place in the cell, and a bonded neighbour is any atom within about 1.3 times the sum of the covalent radii, which at a saddle can be a mere contact. Energies count from the surface before the step, with any arriving gas far away. An imaginary wavenumber is from DFT's curvature along a direction that the optimiser's model gave, so its size is a lower limit. A slab's gap and edges are those of the whole thin slab at its k-points, surface states and underside included, so they aren't the material's own. Where a molecule has no bound empty level, its LUMO is a state of its box. The dipole is the whole cell's, and is positive where its positive end is on top.", "in_order": [{"state": "the surface before the step", "is": "a minimum", "bonded_neighbours_Å": {"O119": "Al140 1.69, Al108 1.80, Al105 1.89", "Al139": "O118 1.69, O130 1.69, O126 1.69"}, "bader_charges_e": {"O119": -1.71, "Al139": 2.55}, "gap_eV": {"r²SCAN+rVV10": 5.37, "HSE06-D3(BJ)": 6.18}, "band_edges_from_the_vacuum_eV": {"r²SCAN+rVV10": {"highest_filled": -6.65, "lowest_empty": -1.28}, "HSE06-D3(BJ)": {"highest_filled": -7.37, "lowest_empty": -1.19}}, "dipole_e_Å": 0.01}, {"state": "the arriving gas", "is": "a molecule of TiF₄", "lengths_Å": {"Ti141–F144": 1.75}, "bonded_neighbours_Å": {"Ti141": "F143 1.75, F145 1.75, F142 1.75, F144 1.75", "F144": "Ti141 1.75"}, "bader_charges_e": {"Ti141": 2.42, "F144": -0.61}, "homo_lumo_gap_eV": {"r²SCAN+rVV10": 6.94, "HSE06-D3(BJ)": 8.61}}, {"state": "the path's start", "is": "a minimum", "energy_eV": -4.55, "lengths_Å": {"F144–Al139": 1.75, "Ti141–O119": 2.05, "Ti141–F144": 2.08}, "bonded_neighbours_Å": {"O119": "Al140 1.82, Al108 1.88, Al105 2.02, Ti141 2.05", "Al139": "O130 1.70, O118 1.71, O126 1.82, F144 1.75", "Ti141": "F143 1.76, F145 2.08, F144 2.08, F142 2.08, O133 2.05, O119 2.05, O126 2.05", "F144": "Al139 1.75, Ti141 2.08"}, "bader_charges_e": {"O119": -1.58, "Al139": 2.59, "Ti141": 2.42, "F144": -0.81, "sum over the atoms from the gas": -0.56}, "gap_eV": {"r²SCAN+rVV10": 2.3, "HSE06-D3(BJ)": 3.6}, "dipole_e_Å": -0.47, "other_bonds_since_the_reactants": "O126–Ti141, O133–Ti141, Al135–F142 and Al140–F145 formed"}, {"state": "the saddle", "is": "a saddle", "energy_eV": -4.42, "lengths_Å": {"F144–Al139": 1.67, "Ti141–O119": 2.01, "Ti141–F144": 2.67}, "angles_deg": {"Ti141–F144–Al139": 85, "F144–Ti141–O119": 146}, "imaginary_wavenumber_per_cm": 109, "bonded_neighbours_Å": {"O119": "Al140 1.82, Al108 1.89, Al105 2.01, Ti141 2.01", "Al139": "F144 1.67, O130 1.71, O118 1.72, O126 1.87", "Ti141": "F143 1.75, F145 2.08, F142 2.09, O126 1.92, O119 2.01, O133 2.02", "F144": "Al139 1.67"}, "bader_charges_e": {"O119": -1.57, "Al139": 2.59, "Ti141": 2.4, "F144": -0.87, "sum over the atoms from the gas": -0.65}, "gap_eV": {"r²SCAN+rVV10": 2.23, "HSE06-D3(BJ)": 3.56}, "dipole_e_Å": -0.61, "other_bonds_since_the_reactants": "O126–Ti141, O133–Ti141, Al135–F142 and Al140–F145 formed"}, {"state": "the path's end", "is": "a minimum", "energy_eV": -4.54, "lengths_Å": {"F144–Al139": 1.65, "Ti141–O119": 2.0, "Ti141–F144": 3.41}, "bonded_neighbours_Å": {"O119": "Al140 1.82, Al108 1.89, Al105 2.00, Ti141 2.00", "Al139": "F144 1.65, O130 1.71, O118 1.74, O126 1.90", "Ti141": "F143 1.74, F145 2.05, F142 2.10, O126 1.84, O133 2.00, O119 2.00", "F144": "Al139 1.65"}, "bader_charges_e": {"O119": -1.6, "Al139": 2.59, "Ti141": 2.38, "F144": -0.88, "sum over the atoms from the gas": -0.71}, "gap_eV": {"r²SCAN+rVV10": 2.51, "HSE06-D3(BJ)": 3.87}, "dipole_e_Å": -0.7, "other_bonds_since_the_reactants": "O126–Ti141, O133–Ti141, Al135–F142 and Al140–F145 formed, and Al105–O126 parted"}]}, "structures": {"about": "Positions in Å of the reacting groups and the atoms that hold them, with the vacuum along +z. The minima and saddles are r²SCAN+rVV10's. The slab is periodic in its plane, so two bonded atoms may be printed a cell apart.", "the path's start": "Al105 -2.69 6.74 11.24; Al108 -1.78 9.33 11.73; O118 -2.05 3.57 12.54; O119 -2.90 8.16 12.67; O126 -3.81 5.86 12.67; O130 -4.86 3.11 12.64; O133 -1.37 6.22 12.68; Al135 0.02 7.31 13.11; Al139 -3.56 4.11 13.11; Al140 -4.54 8.81 13.11; Ti141 -2.69 6.74 14.15; F142 -0.78 7.38 14.67; F143 -2.69 6.74 15.91; F144 -3.10 4.77 14.67; F145 -4.20 8.08 14.67", "the saddle": "Al105 -2.66 6.76 11.20; Al108 -1.78 9.35 11.71; O118 -2.07 3.58 12.53; O119 -2.92 8.16 12.62; O126 -3.82 5.80 12.83; O130 -4.88 3.09 12.61; O133 -1.37 6.23 12.65; Al135 0.02 7.32 13.13; Al139 -3.58 4.00 13.24; Al140 -4.54 8.84 13.12; Ti141 -2.72 6.78 14.06; F142 -0.81 7.41 14.67; F143 -2.78 6.51 15.79; F144 -3.32 4.30 14.86; F145 -4.12 8.19 14.68", "the path's end": "Al105 -2.62 6.79 11.13; Al108 -1.78 9.36 11.70; O118 -2.10 3.59 12.57; O119 -2.94 8.15 12.56; O126 -3.84 5.72 13.01; O130 -4.90 3.07 12.57; O133 -1.38 6.26 12.61; Al135 0.02 7.32 13.13; Al139 -3.61 3.86 13.38; Al140 -4.53 8.83 13.12; Ti141 -2.71 6.78 14.00; F142 -0.82 7.39 14.67; F143 -2.80 6.09 15.60; F144 -3.59 3.65 15.01; F145 -4.01 8.21 14.69"}, "run_times": ["search for a molecule's low forms with the learned potential OrbMol-v2 (5 atoms): 13 s on 8 vCPUs (Intel Xeon).", "search for the step's paths with the learned potential PET-MAD and D3(BJ) (145 atoms): 3,037 s on 16 vCPUs (AMD EPYC).", "r²SCAN+rVV10 relaxation, with the learned potential PET-MAD choosing the steps, 5 runs (140 to 145 atoms): 35 to 121 s each on 16 vCPUs (AMD EPYC, Intel Xeon).", "r²SCAN+rVV10 single point, with a search for lower electronic states, 8 runs (140 to 145 atoms): 54 to 155 s each on 16 vCPUs (AMD EPYC, AMD EPYC 9755, Intel Xeon).", "r²SCAN+rVV10 relaxation of a molecule in the DFT code, with the learned potential PET-MAD choosing the steps (5 atoms): 21 s on 8 vCPUs (AMD EPYC).", "r²SCAN+rVV10 single point of a molecule in the DFT code, with a search for lower electronic states (5 atoms): 24 s on 8 vCPUs (AMD EPYC).", "r²SCAN+rVV10 search for saddles and their ends in the DFT code, with the learned potential PET-MAD choosing the steps (145 atoms): 997 s on 16 vCPUs (Intel Xeon).", "search for the lowest product with the learned potential PET-MAD and D3(BJ) (145 atoms): 328 s on 16 vCPUs (AMD EPYC).", "rev-vdW-DF2 single point of a molecule in the DFT code, with a search for lower electronic states (5 atoms): 14 s on 8 vCPUs (AMD EPYC).", "RPBE single point of a molecule in the DFT code, with a search for lower electronic states (5 atoms): 9 s on 8 vCPUs (AMD EPYC).", "HSE06-D3(BJ) single point of a molecule in the DFT code, with a search for lower electronic states (5 atoms): 20 s on 8 vCPUs (AMD EPYC).", "ωB97M-V single point of a molecule in the DFT code, with a search for lower electronic states (5 atoms): 39 s on 8 vCPUs (AMD EPYC).", "rev-vdW-DF2 single point, with a search for lower electronic states (140 atoms): 47 s on 16 vCPUs (Intel Xeon).", "RPBE single point, with a search for lower electronic states (140 atoms): 20 s on 16 vCPUs (AMD EPYC).", "HSE06-D3(BJ) single point, with a search for lower electronic states (140 atoms): 12 s on one H200.", "ωB97M-V single point, with a search for lower electronic states (140 atoms): 18 s on one H200.", "rev-vdW-DF2 single points on 3 structures in the DFT code, with a search for lower electronic states (145 atoms): 217 s on 16 vCPUs (Intel Xeon).", "RPBE single points on 3 structures in the DFT code, with a search for lower electronic states (145 atoms): 81 s on 16 vCPUs (AMD EPYC).", "HSE06-D3(BJ) single points on 3 structures in the DFT code, with a search for lower electronic states (145 atoms): 38 s on one H100.", "ωB97M-V single points on 3 structures in the DFT code, with a search for lower electronic states (145 atoms): 72 s on one H100.", "r²SCAN+rVV10 force constants by finite differences in the DFT code, 4 runs (140 to 145 atoms): 530 to 1,077 s each on 16 vCPUs (AMD EPYC, Intel Xeon).", "r²SCAN+rVV10 force constants by finite differences in the DFT code (5 atoms): 76 s on 8 vCPUs (AMD EPYC)."]}